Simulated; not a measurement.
{"formula": "CaBi6V4O20", "space_group": "P-1", "property": "Seebeck coefficient against doping and temperature", "of": {"carriers": "electrons"}, "method": {"name": "Boltzmann equation at a constant relaxation time, on r²SCAN's bands with spin–orbit coupling", "program": "The DFT code and BoltzTraP2 26.3.1", "known_error": "In our only tests with gaps over 1 eV in r²SCAN, on three oxides and TiCoSb, whose gaps reach 2.2 eV, it fell short of all 14 measured coefficients, typically by a third. Our checks add no k-points between the lines that a note describes, so a value can occasionally be off by several times what they show, above all where many bands cross near an edge, as in a supercell."}, "notes": ["Each mass is that of one parabolic band with as many electrons and the same conductivity or Seebeck coefficient.", "The values without an axis are for grains of all orientations side by side. In so low a symmetry the axes are the conductivity's principal ones, which are found anew at each doping and temperature.", "While one sign of carrier conducts, the coefficient depends on how the relaxation time changes with energy, and not on its length. The second set of values has scattering in proportion to the density of states, which in doped crystals missed measurements by more, nearly always falling short, and sometimes had the wrong sign.", "The highest power factor is sought among the dopings of 10¹⁷ to 10²¹ per cm³ that give the coefficient the carriers' own sign, and leave the Fermi level within 0.5 eV of the gap.", "Doping only moves the Fermi level in the static crystal's bands, which is crude at 10²¹ per cm³. Phonon drag and polarons are left out, and whether the crystal can be so doped or so heated isn't calculated.", "The remaining notes are on the crystal's structure and ground state.", "With spin–orbit coupling a gap in r²SCAN is usually too narrow, so it needn't be nearer the real one than the gap without."], "caution": "Some of these results are doubtful; see the notes after them.", "structure": {"cell": {"a": 7.069, "b": 7.882, "c": 9.441, "alpha": 106.35, "beta": 94.35, "gamma": 112.91}, "sites": [["Ca", "1a", 0, 0, 0], ["Bi", "2i", 0.1975, 0.7113, 0.6714], ["Bi", "2i", 0.3491, 0.1334, 0.5214], ["Bi", "2i", 0.4205, 0.7896, 0.0699], ["V", "2i", 0.0553, 0.2704, 0.7635], ["V", "2i", 0.3363, 0.3845, 0.2543], ["O", "2i", 0.0611, 0.8052, 0.4214], ["O", "2i", 0.0961, 0.2243, 0.2652], ["O", "2i", 0.1181, 0.8355, 0.1341], ["O", "2i", 0.1653, 0.5232, 0.8351], ["O", "2i", 0.2462, 0.1882, 0.7595], ["O", "2i", 0.3366, 0.9094, 0.8939], ["O", "2i", 0.3449, 0.2925, 0.0697], ["O", "2i", 0.3565, 0.6188, 0.3082], ["O", "2i", 0.4488, 0.9651, 0.6286], ["O", "2i", 0.4675, 0.6226, 0.6332]], "relaxed_in": "r²SCAN", "starting_structure": "a calculated one from the Materials Cloud three-dimensional crystals database, as copied in the data set Massive Atomic Diversity"}, "values": {"net_doping_per_cm3": [1e+18, 1e+19, 1e+20, 1e+21], "seebeck_coefficient_microvolt_per_K": {"300 K": [-687, -488, -290, -89], "600 K": [-731, -532, -333, -130], "900 K": [-762, -564, -365, -166]}, "seebeck_coefficient_with_scattering_by_density_of_states_microvolt_per_K": {"300 K": [-648, -450, -254, -68], "600 K": [-717, -519, -321, -126], "900 K": [-757, -558, -360, -165]}, "seebeck_coefficient_by_axis_microvolt_per_K": {"best conducting": {"300 K": [-683, -485, -286, -82], "600 K": [-721, -522, -323, -117], "900 K": [-749, -550, -351, -150]}, "second": {"300 K": [-687, -489, -292, -99], "600 K": [-738, -540, -341, -140], "900 K": [-771, -572, -374, -175]}, "third": {"300 K": [-697, -499, -300, -96], "600 K": [-747, -548, -350, -152], "900 K": [-784, -586, -388, -192]}}, "conductivity_over_relaxation_time_1e18_per_ohm_m_s": {"300 K": [0.0052, 0.052, 0.5, 3.7], "600 K": [0.0029, 0.029, 0.29, 2.3], "900 K": [0.002, 0.02, 0.2, 1.7]}, "conductivity_over_relaxation_time_by_axis_1e18_per_ohm_m_s": {"best conducting": {"300 K": [0.0089, 0.089, 0.86, 6.2], "600 K": [0.0047, 0.047, 0.46, 3.6], "900 K": [0.0031, 0.031, 0.31, 2.5]}, "second": {"300 K": [0.004, 0.04, 0.39, 2.9], "600 K": [0.0023, 0.023, 0.23, 1.9], "900 K": [0.0017, 0.017, 0.17, 1.4]}, "third": {"300 K": [0.0027, 0.027, 0.27, 2.1], "600 K": [0.0017, 0.017, 0.17, 1.4], "900 K": [0.0013, 0.013, 0.13, 1.1]}}, "fermi_level_above_the_conduction_band_bottom_eV": {"300 K": [-0.16, -0.1, -0.04, 0.04], "600 K": [-0.37, -0.25, -0.13, 0.01], "900 K": [-0.59, -0.41, -0.23, -0.03]}, "conductivity_mass_in_electron_masses": {"300 K": [5.4, 5.4, 5.6, 7.5], "600 K": [9.7, 9.7, 9.9, 12], "900 K": [14, 14, 14, 17]}, "seebeck_mass_in_electron_masses": {"300 K": [4.5, 4.5, 4.4, 3.1], "600 K": [3.1, 3.1, 3.1, 2.5], "900 K": [2.7, 2.7, 2.6, 2.4]}, "highest_power_factor_over_relaxation_time_1e10_W_per_m_K2_s": {"300 K": 5.4, "600 K": 4.8, "900 K": 4.9}, "doping_at_that_power_factor_per_cm3": {"300 K": 3e+20, "600 K": 5e+20, "900 K": 7e+20}, "seebeck_coefficient_at_that_power_factor_microvolt_per_K": {"300 K": -191, "600 K": -199, "900 K": -199}, "gap_of_these_bands_eV": 2.94}, "ground_state": {"method": "r²SCAN", "program": "dft", "energy_above_hull_meV_per_atom": 0, "magnetic_order": "none"}, "notes_on_the_results": {"notes": ["The electrons are so heavy that they may hop rather than move in bands, which the calculation assumes.", "The bands have a gap of 2.94 eV, against a gap of 3.10 eV without spin–orbit coupling.", "Within 0.3 eV of their bottom, the conduction bands have minima at a point near k = (0.08, 0.15, −0.56) (2 valleys), at the zone-boundary point k = (0.5, −0.5, 0) (one valley, 0.17 eV higher), at the zone-boundary point k = (0.5, 0, −0.5) (one valley, 0.19 eV higher) and at a point near k = (−0.48, 0.22, 0.52) (2 valleys, 0.29 eV higher). Here k is in the reciprocal axes of the conventional cell. Valleys with a barrier of under 15 meV between them count as one. Where two bands cross, the interpolation can make the crossing look like a valley.", "The sums count the calculated bands' states within 1.2 eV of the band edges, with BoltzTraP2's limit on the Fermi function's argument (fd._FD_XMAX) set to 60. For the second set, our script finds the mean squared velocity at each energy in bins of 0.005 meV, on up to eight randomly shifted k-meshes.", "BoltzTraP2 interpolated the bands from 1,211 k-points that symmetry leaves distinct, and misses further points near the edges by about 1 meV. The crystal's lattice planes lie up to 8.9 Å apart, so each k-point near a band edge was put on a line of 16 across the zone, at right angles to those planes. As a check, the sums were repeated with lines of half as many, and with a Fourier series that is smoother from one line to the next, each time with other random shifts. That changes the given tables of Seebeck coefficients and conductivities by 1% or less, with a coefficient's size taken as at least 86 μV/K and at most 500.", "The remaining notes are on the crystal's structure and ground state.", "The ground state's band edges weren't searched for again with spin–orbit coupling, so its gap with that may be too wide.", "Without spin–orbit coupling, a wide gap in r²SCAN of an oxide of Bi is typically within about 10% of the measured edge of absorption."]}, "run_times": {"this_property": ["r²SCAN+SOC single point with band energies, 3 runs (31 atoms, 24 k-points): from 1.8 min (bands at 51 k-points) to 2.8 min (bands at 88 k-points) on 16 vCPUs (Intel Xeon), summing to 7.0 min.", "r²SCAN+SOC single point with band energies, 8 runs (31 atoms, 24 k-points): from 2.3 min (bands at 129 k-points) to 5.5 min (bands at 128 k-points) on 16 vCPUs (Intel Xeon), summing to 27 min.", "BoltzTraP2, band interpolation and Boltzmann transport, 3 runs (31 atoms, 23 bands): from 25 s (607 irreducible k-points) to 43 s (1,211 irreducible k-points) on 4 vCPUs (AMD EPYC), summing to 1.8 min.", "BoltzTraP2, band interpolation and search for valleys (31 atoms, 23 bands, 188 irreducible k-points): 3 s on 4 vCPUs (AMD EPYC).", "Together these used 9.1 vCPU-hours."]}}